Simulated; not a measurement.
{"formula": "FeSO4", "space_group": "Pnma", "property": "relaxed structure and ground state", "method": {"name": "r²SCANh", "program": "dft", "in_general": "The crystal is relaxed with density functional theory in a plane-wave PAW code, using r²SCANh, a hybrid of r²SCAN with a tenth of exact exchange, with spin. DFT starts from a learned potential's guess (PET-MAD or PET-OMat) where that lies near the starting structure, and from the starting structure too where the guess goes far. A few collinear magnetic orders are tried wherever a moment survives, and the relaxation keeps the starting symmetry unless such an order lowers it. All this is at 0 K, for perfectly ordered crystals, without zero-point energy, spin–orbit coupling, a Hubbard U or long-range dispersion forces. Here r²SCAN relaxes each crystal first and searches its magnetic orders. r²SCANh then relaxes it again on a coarser k-mesh, and its energy is corrected to the usual mesh by the change that r²SCAN shows between the two. That leaves an error of about 2 meV per atom in an insulator, and up to 20 in a metal. Where both functionals give a crystal no moments and a gap of over 0.15 eV, and r²SCAN shows that the coarser mesh displaces its structure, that is corrected in the same way."}, "structure": {"cell": {"a": 8.704, "b": 6.775, "c": 4.792}, "sites": [["Fe", "4a", 0, 0, 0], ["S", "4c", 0.1776, 0.25, 0.4756], ["O", "4c", 0.1207, 0.25, 0.7661], ["O", "4c", 0.3488, 0.25, 0.4682], ["O", "8d", 0.1252, 0.0705, 0.3354]], "relaxed_in": "r²SCANh", "starting_structure": "a measured one from the Crystallography Open Database", "before_relaxation": {"space_group": "Pnma", "cell": {"a": 8.704, "b": 6.801, "c": 4.787}, "sites": [["Fe", "4a", 0, 0, 0], ["S", "4c", 0.1782, 0.25, 0.4766], ["O", "4c", 0.1222, 0.25, 0.7681], ["O", "4c", 0.3496, 0.25, 0.4686], ["O", "8d", 0.1259, 0.0708, 0.3377]]}}, "values": {"volume_Å3_per_atom": 11.77, "density_g_per_cm3": 3.57, "formation_energy_eV_per_atom": -1.584, "band_gap_eV": 2.83, "least_direct_gap_eV": 2.83, "magnetic_order": "antiferromagnetic", "net_spin_moment_μB_per_formula_unit": 0.0, "largest_atomic_spin_moment_μB": 3.43}, "measured": ["Measured at an unlisted temperature: a = 8.704 Å, b = 6.801 Å and c = 4.787 Å (Weil, Acta Crystallographica E, 2007; COD 2216658). The relaxed volume is 0.3% smaller. In the measured cell, the relaxed fractional coordinates put every atom within 0.02 Å of its measured place."], "notes_on_the_results": {"notes": ["Relaxed FeSO₄: space group Pnma, 24 atoms in the primitive cell, 11.77 Å³ per atom, 3.57 g/cm³", "Neighbours: Fe has 6 O (2 at 2.00, 2 at 2.15 and 2 at 2.29 Å) [FeO₆ octahedron, uneven bonds, angles 74 to 106°]. S has 4 O (2 at 1.46, 1 at 1.48 and 1 at 1.49 Å). O1 has 1 S at 1.48 Å and 2 Fe at 2.29 Å. O2 has 1 S at 1.49 Å and 2 Fe at 2.15 Å. O3 has 1 S at 1.46 Å and 1 Fe at 2.00 Å (S–O–Fe 138°). The shortest Fe–Fe distance is 3.39 Å.", "Formation energy: −1.584 eV per atom, from ferromagnetic bcc Fe (space group Im-3m), orthorhombic S₈ (space group Fddd) and O₂ molecules.", "Magnetism: antiferromagnetic, with no net moment. Spins are parallel out to 3.39 Å, and opposed in all of the Fe–Fe pairs at 4.79 Å and in half at 4.97 Å. The spins form (001) layers 2.4 Å apart, two up and two down. The moments within atomic spheres, whose radii are about 0.4 of each atom's shortest bond and so grow with it, are Fe ±3.43, O1 ±0.03, O2 ±0.04, O3 ±0.03 μB. r²SCAN searched the magnetic orders from 16 collinear starts, and its best with opposed spins was then relaxed in r²SCANh, as were parallel spins. In r²SCANh it lies 5.1 meV per Fe below them. In r²SCAN itself, the best order with opposed spins lies 7.7 meV per Fe below parallel spins.", "r²SCAN had relaxed the crystal to 11.81 Å³ per atom.", "Band gap (r²SCANh): 2.83 eV, direct. That is in the zone of the magnetic cell, which is twice as large as the crystal's primitive cell and folds its bands. On this structure r²SCAN's gap is 1.11 eV, and direct."]}, "run_times": {"this_calculation": ["r²SCAN single point, 14 runs: from 5 s (24 atoms, 24 k-points, light settings) to 54 s (24 atoms, 144 k-points, spin-polarised) on 4 vCPUs, summing to 5.1 min.", "r²SCAN single point, 12 runs (spin-polarised): from 4 s (24 atoms, 24 k-points, light settings) to 55 s (48 atoms, 72 k-points) on 16 vCPUs, summing to 3.7 min.", "r²SCAN relaxation (24 atoms, 36 k-points, spin-polarised, 7 steps): 11 s on 16 vCPUs (AMD EPYC).", "r²SCANh single point, 2 runs (48 atoms, spin-polarised): 1.8 min (3×3×3 k-mesh) and 2.0 min (12 k-points) on 32 vCPUs (AMD EPYC).", "r²SCANh single point (24 atoms, 24 k-points, spin-polarised): 58 s on 16 vCPUs (AMD EPYC).", "PBEsol+U single point, 4 runs (spin-polarised): from 8 s (24 atoms, 12 k-points) to 18 s (48 atoms, 8 k-points) on 4 vCPUs, summing to 51 s.", "PBEsol+U search for the lowest filling of the orbitals (48 atoms, 8 k-points, spin-polarised, light settings): 74 s on 16 vCPUs (AMD EPYC).", "PBEsol+U search for the lowest filling of the orbitals (24 atoms, 12 k-points, spin-polarised, light settings): 65 s on 4 vCPUs (Intel Xeon 6975P-C).", "r²SCANh single point (48 atoms, 12 k-points, spin-polarised): 7.7 min on 32 vCPUs (AMD EPYC).", "r²SCANh single point (24 atoms, 24 k-points, spin-polarised): 2.0 min on 16 vCPUs (AMD EPYC).", "r²SCANh relaxation (48 atoms, 12 k-points, spin-polarised, 4 steps): 1.8 min on 32 vCPUs (AMD EPYC).", "r²SCANh relaxation (24 atoms, 24 k-points, spin-polarised, 4 steps): 93 s on 16 vCPUs (AMD EPYC).", "r²SCAN single point with band energies, 2 runs (48 atoms, 72 k-points, spin-polarised): 56 s (bands at 39 k-points) and 80 s (bands at 4 k-points) on 16 vCPUs (AMD EPYC).", "Together these used 11 vCPU-hours."]}}